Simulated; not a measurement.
{"formula": "MgCd2Se3", "space_group": "Imm2", "property": "electronic permittivity and Born charges", "method": {"name": "HSE06 perturbation theory, with the ions held, on the structure from r²SCAN+rVV10", "program": "dft", "known_error": "In our tests of HSE06 on 19 crystals without moments, the electronic permittivity was typically 2% from the measured one, and at worst 35% too low."}, "notes": ["The indices and the reflectance, at normal incidence, hold well below the gap and above the vibrations, and the polarisability is by Clausius and Mossotti's relation. A single permittivity is a mean over directions, and the single index and the reflectance follow from the mean electronic permittivity. The principal indices are listed lowest first, and the birefringence is their spread.", "Tensors have x along a and y in the plane of a and b, and a Born tensor is that of the atom at its site's listed position, with a row for each direction of the field. An element's sites are numbered in the structure's order.", "The structure's stability wasn't tested in HSE06.", "The remaining notes are on the crystal's structure and ground state.", "The gap in r²SCAN+rVV10 is typically 20 to 30% too narrow, by our tests."], "values": {"electronic_permittivity": 5.34, "refractive_index": 2.31, "principal_refractive_indices": [2.307, 2.31, 2.318], "birefringence": 0.01, "reflectance_below_the_gap": 0.157, "electronic_polarisability_Å3_per_formula_unit": 23.3, "electronic_permittivity_tensor": [[5.37, 0, 0], [0, 5.34, 0], [0, 0, 5.32]], "born_charges_e": [{"site": "Mg", "mean": 1.93, "tensor": [[1.86, 0, 0], [0, 1.93, 0], [0, 0, 1.99]]}, {"site": "Cd", "mean": 2.17, "tensor": [[2.21, 0, 0], [0, 2.16, 0.15], [0, -0.18, 2.14]]}, {"site": "Se1", "mean": -2.05, "tensor": [[-1.96, 0, 0], [0, -2.11, 0], [0, 0, -2.1]]}, {"site": "Se2", "mean": -2.11, "tensor": [[-2.16, 0, 0], [0, -2.07, 0.01], [0, -0.02, -2.08]]}]}, "structure": {"cell": {"a": 4.277, "b": 12.811, "c": 6.036}, "sites": [["Mg", "2a", 0, 0, 0], ["Cd", "4d", 0, 0.3343, 0.0033], ["Se", "2b", 0, 0.5, 0.2653], ["Se", "4d", 0, 0.1627, 0.2462]], "relaxed_in": "r²SCAN+rVV10", "starting_structure": "a calculated one from the Alexandria database"}, "ground_state": {"method": "r²SCAN+rVV10", "program": "dft", "energy_above_hull_meV_per_atom": 9, "magnetic_order": "none"}, "notes_on_the_results": {"notes": ["The field's k-mesh was a little too coarse. So the response is corrected by two thirds of the change that r²SCAN shows from that mesh to a converged one, since HSE06's electronic permittivity changed by about that share in our tests. Uncorrected, its mean is 5.31."]}, "run_times": {"this_property": ["HSE06 single point (6 atoms, 24 k-points): 97 s on 16 vCPUs (Intel Xeon).", "HSE06 DFPT permittivity and Born charges with their ground state, 2 runs (6 atoms): 6.3 min (24 k-points) and 18 min (135 k-points) on 16 vCPUs.", "r²SCAN DFPT permittivity and Born charges with their ground state, 2 runs (6 atoms): 56 s (135 k-points) and 2.0 min (120 k-points, 480-point k-mesh for the field's response in a reduced basis) on 16 vCPUs (AMD EPYC).", "Together these used 7.7 vCPU-hours."]}}